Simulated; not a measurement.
{"series": "Capture at the levels of O_C–Sn_C in diamond", "what_changes": "the charge", "about": "These values are gathered from the members' own records, and the series may have further members that aren't given here. A pair of members is compared in the methods that have both. The methods disagree on it if two put it in opposite orders, each by more than any stated margin, and it's otherwise too close to tell if one is within that margin. Signs are counted likewise. A percentage is null where the mean size is within the margin. Agreement between methods doesn't show that they're right.", "quantities": [{"quantity": "the level above the valence band, in eV", "methods_and_checks": ["DFT, in supercells of 120 to 224 sites, with the screened hybrid HSE06, r²SCAN with 1/ε∞ of exact exchange (DD-r²SCAN), the middle-range hybrid HISS and plain r²SCAN. Each has its own band edges and its own curves, along the line between the two charges' minima. A small v is a vacancy. HSE06's levels passed their lab check, missing 55 measured ones, mostly in Si, Ge and GaN, by 0.13 eV on average (10% of the gap), while HISS's and r²SCAN's failed it. HSE06's differences within a host missed by 0.14 eV, nearly their own mean size, its only three in oxides were about 0.4 eV too shallow, and no gate oxide or silicon nitride was checked."], "members": [{"member": "(+2/+1)", "note": "Its own record has further notes. It's outside the gap in r²SCAN.", "HSE06": 0.05, "DD-r²SCAN": 0.05, "HISS": 0.23, "r²SCAN": -0.42}, {"member": "(+1/0)", "note": "Its own record has further notes.", "HSE06": 1.58, "DD-r²SCAN": 1.77, "HISS": 1.99, "r²SCAN": 1.14}, {"member": "(-1/-2)", "note": "Its own record has further notes. At the charge -1 the O has left its site for the middle of a C–C bond, and the other guest has moved towards the emptied site, so the pair's name fits poorly. At the charge -2 the O has left its site for the middle of a C–C bond, and the other guest has moved towards the emptied site, so the pair's name fits poorly.", "HSE06": 3.27, "DD-r²SCAN": 3.37, "HISS": 3.51, "r²SCAN": 2.85}], "agreement": {"margin": 0.03, "all methods": {"on_each_member's_sign": {"agree": 2, "disagree": 1}, "on_each_pair's_order": {"agree": 3, "disagree": 0}}, "DD-r²SCAN against HSE06": {"on_each_member's_sign": {"agree": 3, "disagree": 0}, "on_each_pair's_order": {"agree": 3, "disagree": 0}, "mean_difference": 0.0967, "mean_absolute_difference_as_percent_of_the_mean_size": 5.9, "mean_absolute_difference_in_changes_between_members_as_percent_of_their_mean_size": 5.9}, "HISS against HSE06": {"on_each_member's_sign": {"agree": 3, "disagree": 0}, "on_each_pair's_order": {"agree": 3, "disagree": 0}, "mean_difference": 0.277, "mean_absolute_difference_as_percent_of_the_mean_size": 16.9, "mean_absolute_difference_in_changes_between_members_as_percent_of_their_mean_size": 7.1}, "r²SCAN against HSE06": {"on_each_member's_sign": {"agree": 2, "disagree": 1}, "on_each_pair's_order": {"agree": 3, "disagree": 0}, "mean_difference": -0.443, "mean_absolute_difference_as_percent_of_the_mean_size": 27.1, "mean_absolute_difference_in_changes_between_members_as_percent_of_their_mean_size": 1.6}}}, {"quantity": "the mean of the two charges' relaxation energies, in eV", "methods_and_checks": ["DFT, in supercells of 120 to 224 sites, with the screened hybrid HSE06, r²SCAN with 1/ε∞ of exact exchange (DD-r²SCAN), the middle-range hybrid HISS and plain r²SCAN. Each has its own band edges and its own curves, along the line between the two charges' minima. A small v is a vacancy. These missed their lab check: 20 in HSE06, mostly in GaN, were too large by 0.17 eV on average (53% of their mean), as an offset and not a factor, though changes within a host were good to 28%."], "members": [{"member": "(+2/+1)", "note": "Its own record has further notes.", "HSE06": 0.83, "DD-r²SCAN": 0.85, "HISS": 1.09, "r²SCAN": 0.63}, {"member": "(+1/0)", "note": "Its own record has further notes.", "HSE06": 0.75, "DD-r²SCAN": 0.81, "HISS": 0.92, "r²SCAN": 0.67}, {"member": "(-1/-2)", "note": "Its own record has further notes. At the charge -1 the O has left its site for the middle of a C–C bond, and the other guest has moved towards the emptied site, so the pair's name fits poorly. At the charge -2 the O has left its site for the middle of a C–C bond, and the other guest has moved towards the emptied site, so the pair's name fits poorly.", "HSE06": 0.07, "DD-r²SCAN": 0.08, "HISS": 0.1, "r²SCAN": 0.06}], "agreement": {"margin": 0.03, "all methods": {"on_each_member's_sign": {"agree": 3, "disagree": 0}, "on_each_pair's_order": {"agree": 2, "disagree": 1}}, "DD-r²SCAN against HSE06": {"on_each_member's_sign": {"agree": 3, "disagree": 0}, "on_each_pair's_order": {"agree": 3, "disagree": 0}, "mean_difference": 0.03, "mean_absolute_difference_as_percent_of_the_mean_size": 5.5, "mean_absolute_difference_in_changes_between_members_as_percent_of_their_mean_size": 6.6}, "HISS against HSE06": {"on_each_member's_sign": {"agree": 3, "disagree": 0}, "on_each_pair's_order": {"agree": 3, "disagree": 0}, "mean_difference": 0.153, "mean_absolute_difference_as_percent_of_the_mean_size": 27.9, "mean_absolute_difference_in_changes_between_members_as_percent_of_their_mean_size": 30.3}, "r²SCAN against HSE06": {"on_each_member's_sign": {"agree": 3, "disagree": 0}, "on_each_pair's_order": {"agree": 2, "disagree": 1}, "mean_difference": -0.0967, "mean_absolute_difference_as_percent_of_the_mean_size": 17.6, "mean_absolute_difference_in_changes_between_members_as_percent_of_their_mean_size": 25.0}}}]}